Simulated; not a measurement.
{"property": "formation energy and charge levels of a defect in a 2D semiconductor or insulator", "host": "monolayer phosphorene (black phosphorus)", "formula": "P", "defect": "N on a site of P beside N on a site of P in the same plane of atoms", "symbol": "N_P–N_P", "series": ["Atoms on a site of P, beside another of the same in the same plane of atoms, in monolayer phosphorene, with what is put in changing", "Monolayers with N on the site of an atom beside N on the site of an atom in the same plane of atoms, with the host changing"], "method": "Plane-wave PAW DFT in our DFT code, on a free-standing monolayer that repeats only in its plane, with no symmetry and no vibrations. r²SCAN+rVV10 made 79 rough relaxations in a cell of 48 sites at one k-point, from different sites, remade bonds, random moves and net spins, and from the lowest neutral shapes among 120 relaxations in a learned potential. The search had no starts from the learned potential PET-MAD. In 3,051 other cases its starts gave a neutral form over 0.1 eV (4% of a typical gap) below the other first starts' in 1.0%, and such a form of another defect in 2.4%. That test covered only neutral states. r²SCAN+rVV10 relaxed the lowest few at each charge in the main cell of 144 sites at Γ, and HSE06, which has no dispersion here, relaxed the lowest few of those, and each charge's shape at the next. r²SCAN+rVV10 also tried HSE06's lowest. rev-vdW-DF2 relaxed only r²SCAN+rVV10's lowest, or failing that HSE06's. Each of these three functionals has its own lattice, which is held. Forces were brought under 0.025 eV/Å. The charges from −2 to +2 were tried. The screened hybrid is a single point on HSE06's structure. It is r²SCAN with a share of exact exchange that follows the sheet's calculated screening, from 7% at short range to 100% at long range. Spin–orbit coupling is only in the values that name it, which are single points with any moment along the normal. Each listed charge's lowest state in the main cell was tested by our DFT code's search for lower electronic states. A charged cell is corrected to a lone defect by our own form of the dielectric-slab correction (after Komsa and others, Phys. Rev. X 4, 031044), with r²SCAN+rVV10's static polarisabilities and the far atoms' potentials.", "lab_check_and_known_error": "This kind missed its lab check for levels, sites and ionisation energies, and passed it for the type of doping. The levels were measured by tunnelling in Mo and W dichalcogenides on substrates, while these sheets are free, and are themselves uncertain by 0.1 to 0.35 eV. With spin–orbit shifts added, HSE06's one-electron levels missed 21 measured depths by 0.30 eV on average (14% of the gap, against a mark of 10%), mostly by being shallower, and ordered 87% of clearly different pairs rightly. Its charge transition levels missed 12 by 0.29 eV (15%), the screened hybrid's by 0.27 (14%), and both ordered only 55% rightly. HSE06 had the measured type of doping in 24 of 26 cases, and the site, shape or spin in 10 of 14, some of them measured on thicker crystals, and two hosts' ionisation energies missed by 3% on average. Before doubtful measurements were set aside those were 25 of 29, 10 of 15 and, for three hosts, 6%. No formation energy was checked against a measurement. In r²SCAN+rVV10, and mostly in Mo and W dichalcogenides, a cell about twice as large moved formation energies and levels by 0.02 eV on average (under 1% of the mean energy or gap), though a shallow carrier's can move by 0.2. In that functional VASP repeated 49 formation energies to 0.02 eV on average (0.7% of their mean size), and 99 levels to under 0.01 eV (0.3% of the gap). In 59 cases from across this kind, a search with three times the starts found an HSE06 state that was over 0.1 eV lower (4% of a typical gap) at 10 of 195 charges, by up to 0.85 eV, though at none in a Mo or W dichalcogenide.", "definitions": "A defect counts as named while its guests stay near their sites and no other atom leaves its own by most of a bond. Other defects of the same atoms, such as swaps, weren't searched in full. Charge transition levels are thermodynamic, between the lowest shapes and spins found at each charge, and include the weakly screened energy of charging a sheet in vacuum. Of the band gaps, only the screened hybrid's and G₀W₀'s have that energy too, so a level just beyond another method's edge (a negative depth) can be inside a free sheet's gap. The screened hybrid's depths can be a few tenths of an eV too large, as its gap is mostly wider than G₀W₀'s and lacks spin–orbit coupling. A substrate or a dielectric would narrow the gap, and make donors and acceptors shallower. A carrier spreads over the cell if its mean weight on the outer half of the atoms is over 60% of that on all. A charge that is only such a carrier isn't counted, and a method that doesn't hold a charge has no value for its levels. A defect that is positive at mid-gap acts as a donor, and one that is negative as an acceptor, while a neutral one may still be a deep trap. There two charges are given where a level lies within 0.1 eV, and a neutral defect's spread carrier counts as given up. The screening length is 2π times the in-plane polarisability. One-electron levels are Kohn–Sham eigenvalues above that method's valence band, aligned by the far atoms with no charge correction. They're among the ten bands on either side of the last filled one, less those that spread over the cell. Without spin or spin–orbit coupling each holds two electrons. HSE06's solid reservoirs have r²SCAN+rVV10's cells, which are scaled to its own minimum unless they hold layers, chains or molecules. In a limit that is rich in one of the host's elements, the monolayer sets the other's, and no further compound is considered. A method in which the monolayer is unstable against its elements has no such limits. Heights count from the bent sheet, and nearest atoms are in Å from the defect's middle, with z along the normal. Moments are Hirshfeld's. A small v is a vacancy.", "notes": ["At the charge +2, r²SCAN+rVV10 didn't hold a further hole at the defect.", "At the charge +1, r²SCAN+rVV10 didn't hold a further hole at the defect.", "In the screened hybrid the charge -1 is stable over less than 0.15 eV, which is within the method's error.", "In the screened hybrid the charge -2 is stable over less than 0.15 eV, which is within the method's error."], "host_values": {"lattice_constants_Å": {"HSE06": [3.284, 4.583], "r²SCAN+rVV10": [3.288, 4.587], "rev-vdW-DF2": [3.309, 4.541]}, "bonds_in_HSE06_Å": {"P–P": [2.2, 2.23]}, "band_gap_eV": {"HSE06": 1.6, "screened hybrid": 2.15, "r²SCAN+rVV10": 1.03, "rev-vdW-DF2": 0.78, "r²SCAN+rVV10 with spin–orbit coupling": 1.03, "G₀W₀ from r²SCAN, on HSE06's structure": 2.18}, "valence_band_from_the_vacuum_eV": {"HSE06": -5.46, "screened hybrid": -5.76, "r²SCAN+rVV10": -5.2, "rev-vdW-DF2": -5.16, "r²SCAN+rVV10 with spin–orbit coupling": -5.2}, "static_screening_length_in_r²SCAN+rVV10_Å": 32.4}, "formation_energy_when_neutral_eV": {"caution": "Some of these results are doubtful; see the notes after them.", "from N₂ gas and black P": {"HSE06": 1.89, "r²SCAN+rVV10": 1.6, "rev-vdW-DF2": 1.41}, "with P from the monolayer itself": {"HSE06": 1.91, "r²SCAN+rVV10": 1.78, "rev-vdW-DF2": 1.62}, "notes_on_the_results": {"caution": ["The defect overlaps its images, so this value depends on the cell's size. In r²SCAN+rVV10 it moves by +0.13 eV from Γ to the zone's boundary."]}}, "energy_to_part_it_into_its_two_neutral_defects_eV": {"HSE06": -0.2, "r²SCAN+rVV10": -0.26, "rev-vdW-DF2": -0.21}, "charge_with_the_Fermi_level_at_mid_gap": {"HSE06": "0", "screened hybrid": "0", "r²SCAN+rVV10": "0", "rev-vdW-DF2": "0"}, "charges_stable_within_the_gap": {"HSE06": [0], "screened hybrid": [0, -1, -2]}, "charge_transition_levels": [{"transition": "(0/-1)", "caution": "Some of these results are doubtful; see the notes after them.", "from_the_vacuum_eV": {"HSE06": -3.48, "screened hybrid": -3.76, "r²SCAN+rVV10": -3.86, "rev-vdW-DF2": -3.78, "r²SCAN+rVV10 with spin–orbit coupling": -3.86}, "above_the_valence_band_eV": {"HSE06": 1.98, "screened hybrid": 2.0, "r²SCAN+rVV10": 1.33, "rev-vdW-DF2": 1.38, "r²SCAN+rVV10 with spin–orbit coupling": 1.33}, "below_the_conduction_band_eV": {"HSE06": -0.38, "screened hybrid": 0.15, "r²SCAN+rVV10": -0.3, "rev-vdW-DF2": -0.59, "r²SCAN+rVV10 with spin–orbit coupling": -0.3}, "notes_on_the_results": {"caution": ["At the charge -1 the carrier is lower when spread over the cell in HSE06, where a higher state that holds it is counted. In HSE06 the charge -1 is never the lowest (negative U)."]}}, {"transition": "(-1/-2)", "caution": "Some of these results are doubtful; see the notes after them.", "from_the_vacuum_eV": {"HSE06": -3.72, "screened hybrid": -3.74, "r²SCAN+rVV10": -3.73, "rev-vdW-DF2": -3.79, "r²SCAN+rVV10 with spin–orbit coupling": -3.73}, "above_the_valence_band_eV": {"HSE06": 1.73, "screened hybrid": 2.02, "r²SCAN+rVV10": 1.46, "rev-vdW-DF2": 1.36, "r²SCAN+rVV10 with spin–orbit coupling": 1.46}, "below_the_conduction_band_eV": {"HSE06": -0.14, "screened hybrid": 0.14, "r²SCAN+rVV10": -0.43, "rev-vdW-DF2": -0.58, "r²SCAN+rVV10 with spin–orbit coupling": -0.43}, "notes_on_the_results": {"caution": ["At the charge -1 the carrier is lower when spread over the cell in HSE06, where a higher state that holds it is counted. In HSE06 the charge -1 is never the lowest (negative U)."]}}, {"transition": "(0/-2)", "from_the_vacuum_eV": {"HSE06": -3.6, "screened hybrid": -3.75, "r²SCAN+rVV10": -3.8, "rev-vdW-DF2": -3.79, "r²SCAN+rVV10 with spin–orbit coupling": -3.8}, "above_the_valence_band_eV": {"HSE06": 1.86, "screened hybrid": 2.01, "r²SCAN+rVV10": 1.4, "rev-vdW-DF2": 1.37, "r²SCAN+rVV10 with spin–orbit coupling": 1.4}, "below_the_conduction_band_eV": {"HSE06": -0.26, "screened hybrid": 0.14, "r²SCAN+rVV10": -0.37, "rev-vdW-DF2": -0.59, "r²SCAN+rVV10 with spin–orbit coupling": -0.37}}], "agreement_of_the_methods": "HSE06, r²SCAN+rVV10 and rev-vdW-DF2 agree on the sign of the formation energy from the elements, and span 0.48 eV, or 25% of the largest. HSE06, screened hybrid, r²SCAN+rVV10 and rev-vdW-DF2 agree on its charge at mid-gap. From the vacuum, the 4 functionals' (0/-1) levels span 0.38 eV, or 24% of HSE06's gap. From the vacuum, the 4 functionals' (-1/-2) levels span 0.07 eV, or 4% of HSE06's gap. From the vacuum, the 4 functionals' (0/-2) levels span 0.20 eV, or 13% of HSE06's gap.", "states": [{"charge": 0, "method": "HSE06", "net_spin_μB": 0, "structure": "One P lies 0.91 Å sideways from a site of P, with 2 N at 1.75 Å and 1 P at 2.26 Å. From it, that site's other neighbours are 1 P at 2.79 Å. One N lies 1.15 Å inwards and 0.52 Å sideways from a site of P, with 3 P at 1.76 (×2) and 1.78 Å. One N lies 1.01 Å inwards and 0.83 Å sideways from a site of P, with 3 P at 1.75 (×2) and 1.77 Å. The sheet bends by 0.4 Å across the cell. The N and the other N are 2.82 Å apart.", "Bader_charges_e": ["P +1.38", "N -2.01", "N -2.03"], "one_electron_levels_in_the_gap_eV": {"HSE06": [], "r²SCAN+rVV10 with spin–orbit coupling": []}, "nearest_atoms": ["P 0.05 0.51 -1.26", "N -1.07 -0.59 -0.45", "N 1.34 0.83 -0.12", "P 2.05 -0.61 0.62", "P 2.17 2.24 -0.76", "P -2.40 0.23 0.36", "P -1.05 -1.95 -1.60", "P -0.96 2.53 -1.33", "P -2.81 1.36 -1.52", "P 4.07 1.19 -1.10", "P 4.03 0.37 0.95", "P 2.32 3.39 1.16", "P 2.28 -1.85 -1.29", "P -4.14 -1.19 0.55", "P -0.98 3.27 0.82", "P 0.64 -3.32 -1.24", "P -2.60 -3.46 -1.30", "P 0.62 -4.07 0.87"], "next_states_found": [{"higher_by_eV": {"HSE06": 1.19}, "net_spin_μB": 2, "structure": "One N lies 0.70 Å inwards and 0.35 Å sideways from a site of P, with 2 P at 1.60 and 1.62 Å. One N lies 0.71 Å inwards and 0.35 Å sideways from a site of P, with 2 P at 1.60 and 1.62 Å. Around a taken site of P, P–P has closed from 3.50 to 3.01 Å. Around a taken site of P, P–P has closed from 3.50 to 3.01 Å. The two sites are 2.20 Å apart, in one plane of atoms. The sheet bends by 0.3 Å across the cell. The N and the other N are 2.83 Å apart."}]}, {"charge": -1, "method": "HSE06", "net_spin_μB": 1, "structure": "One N lies 0.51 Å inwards and 0.38 Å sideways from a site of P, with 2 P at 1.62 Å. One N lies 0.82 Å inwards and 0.34 Å sideways from a site of P, with 2 P at 1.60 Å. Around a taken site of P, P–P has closed from 3.50 to 2.92 Å. Around a taken site of P, P–P has closed from 3.50 to 3.03 Å. The two sites are 2.20 Å apart, in one plane of atoms. The sheet bends by 0.3 Å across the cell. The N and the other N are 2.90 Å apart.", "largest_moments_μB": ["N 0.25", "P 0.21", "P 0.12", "P 0.09"], "Bader_charges_e": ["N -2.04", "N -1.95"], "one_electron_levels_in_the_gap_eV": {"HSE06": ["0.04: up, filled, 83% on P, 17% on N", "0.07: up, filled, 93% on P, 7% on N", "0.30: up, filled, 91% on P, 9% on N", "0.06: down, filled, 83% on P, 17% on N", "0.31: down, filled, 90% on P, 10% on N", "0.86: down, empty, 80% on P, 20% on N"], "r²SCAN+rVV10 with spin–orbit coupling": ["0.15: filled", "0.19: filled", "0.30: filled", "0.36: empty"]}, "charge_correction_eV": 0.61, "nearest_atoms": ["N -1.15 -0.86 0.35", "N 1.15 0.86 -0.03", "P 0.99 1.80 -1.32", "P 2.19 -0.18 0.63", "P -2.13 0.35 0.79", "P -0.99 -1.53 -1.13", "P 2.35 -1.54 -1.22", "P -4.11 -0.77 0.76", "P 4.11 0.98 0.63", "P -2.37 1.54 -1.20", "P -2.54 -3.15 -1.26", "P 0.70 -2.98 -1.10", "P 2.57 3.33 -1.43", "P -0.80 3.08 -1.25", "P -2.55 -3.76 0.88"]}, {"charge": -2, "method": "HSE06", "net_spin_μB": 0, "structure": "One N lies 0.54 Å inwards and 0.38 Å sideways from a site of P, with 2 P at 1.62 Å. One N lies 0.55 Å inwards and 0.38 Å sideways from a site of P, with 2 P at 1.62 Å. Around a taken site of P, P–P has closed from 3.50 to 2.93 Å. Around a taken site of P, P–P has closed from 3.50 to 2.93 Å. The two sites are 2.20 Å apart, in one plane of atoms. The sheet bends by 0.2 Å across the cell. The N and the other N are 2.96 Å apart.", "Bader_charges_e": ["N -2.04", "N -2.04"], "one_electron_levels_in_the_gap_eV": {"HSE06": ["0.10: filled, 81% on P, 19% on N", "0.29: filled, 72% on P, 28% on N", "0.50 (×2): filled, 88% on P, 12% on N"], "r²SCAN+rVV10 with spin–orbit coupling": ["0.07 (×2): filled", "0.29 (×2): filled", "0.43 (×4): filled"]}, "charge_correction_eV": 2.44, "nearest_atoms": ["N -1.14 -0.94 0.32", "N 1.14 0.94 0.32", "P 2.12 -0.26 0.79", "P -2.12 0.26 0.80", "P 0.98 1.60 -1.16", "P -0.98 -1.59 -1.16", "P -4.09 -0.86 0.74", "P 4.09 0.87 0.75", "P 2.35 -1.50 -1.15", "P -2.35 1.51 -1.15", "P 2.53 3.21 -1.30", "P -2.53 -3.20 -1.31", "P -0.74 3.00 -1.15", "P 0.74 -3.00 -1.15", "P -2.54 -3.83 0.82", "P 2.54 3.84 0.84"]}], "lowest_neutral_shapes_of_the_search": [{"method": "r²SCAN+rVV10, roughly, in the small cell", "above_the_lowest_eV": 0.0, "net_spin_μB": 0, "structure": "One P lies 0.09 Å inwards and 0.94 Å sideways from a site of P, with 2 N at 1.76 Å and 1 P at 2.27 Å. From it, that site's other neighbours are 1 P at 2.80 Å. One N lies 1.12 Å inwards and 0.50 Å sideways from a site of P, with 3 P at 1.77 (×2) and 1.80 Å. One N lies 0.97 Å inwards and 0.83 Å sideways from a site of P, with 3 P at 1.76 (×2) and 1.79 Å. The sheet bends by 0.3 Å across the cell. The N and the other N are 2.84 Å apart."}, {"method": "r²SCAN+rVV10, roughly, in the small cell", "above_the_lowest_eV": 0.76, "net_spin_μB": 0, "structure": "One N lies 0.80 Å inwards and 0.36 Å sideways from a site of P, with 2 P at 1.59 and 1.62 Å. One N lies 0.78 Å inwards and 0.36 Å sideways from a site of P, with 2 P at 1.59 and 1.62 Å. Around a taken site of P, P–P has closed from 3.51 to 3.02 Å. Around a taken site of P, P–P has closed from 3.51 to 3.02 Å. The two sites are 2.20 Å apart, in one plane of atoms. The sheet bends by 0.2 Å across the cell. The N and the other N are 2.84 Å apart."}, {"method": "r²SCAN+rVV10, roughly, in the small cell", "above_the_lowest_eV": 0.94, "net_spin_μB": 0, "structure": "One P lies 0.15 Å inwards and 1.20 Å sideways from a site of P, with 2 N at 1.77 Å and 1 P at 2.38 Å. From it, that site's other neighbours are 1 P at 3.09 Å. One P lies 0.19 Å beyond the sheet's outer plane of atoms, with 1 N at 1.73 Å and 2 P at 2.29 Å. One N lies 0.85 Å inwards and 0.17 Å sideways from a site of P, with 3 P at 1.77 (×2) and 1.79 Å. One N lies 0.62 Å inwards and 0.72 Å sideways from a site of P, with 3 P at 1.73 and 1.79 (×2) Å. A site of P is empty. A site of P is empty, and around it P–P is 3.48 Å, against 3.51 Å in the perfect sheet. The sheet bends by 0.3 Å across the cell. The N and the other N are 2.76 Å apart."}], "run_times": ["r²SCAN+rVV10 single point in our DFT code (48 atoms): 12 s on 4 vCPUs (AMD EPYC).", "r²SCAN+rVV10 rough relaxations of the search, up to eight in turn, in our DFT code, 15 runs (48 atoms): 108 to 745 s each on 4 vCPUs (AMD EPYC 9755).", "relaxations with a learned potential, and not DFT (48 atoms): 5 s on one shared H100.", "r²SCAN+rVV10 single point in our DFT code, 5 runs (144 atoms): 41 to 193 s each on 16 vCPUs (AMD EPYC, AMD EPYC 9755, Intel Xeon 6975P-C).", "r²SCAN+rVV10 relaxation in our DFT code, 8 runs (144 atoms): 188 to 574 s each on 16 vCPUs (AMD EPYC 9755, Intel Xeon 6975P-C, Intel Xeon Platinum 8488C).", "HSE06 single point in our DFT code (144 atoms): 12 s on one H200.", "HSE06 relaxation in our DFT code, 7 runs (144 atoms): 15 to 59 s each on one H100.", "HSE06 search for a lower electronic state in our DFT code, 3 runs (144 atoms): 39 to 45 s each on one H100.", "r²SCAN+rVV10 search for a lower electronic state in our DFT code, 3 runs (144 atoms): 271 to 420 s each on 16 vCPUs (AMD EPYC 9755, Intel Xeon 6975P-C).", "screened hybrid single point in our DFT code (144 atoms): 36 s on one H200.", "screened hybrid single point with a search for a lower electronic state in our DFT code, 3 runs (144 atoms): 49 to 123 s each on one H100.", "rev-vdW-DF2 single point in our DFT code (144 atoms): 42 s on 16 vCPUs (AMD EPYC).", "rev-vdW-DF2 relaxation with a search for a lower electronic state in our DFT code, 3 runs (144 atoms): 211 to 507 s each on 16 vCPUs (AMD EPYC 9755, Intel Xeon 6975P-C).", "r²SCAN+rVV10 spin–orbit single point in our DFT code (144 atoms): 17 s on one H200.", "r²SCAN+rVV10 spin–orbit single point with a search for a lower electronic state in our DFT code, 3 runs (144 atoms): 16 to 38 s each on one H100."]}